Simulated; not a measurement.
{"formula": "Zr2Pd8Si", "space_group": "Immm", "property": "relaxed structure and formation energy", "method": {"name": "r²SCAN", "program": "dft", "known_error": "On alloys and other crystals with few anions or none in our tests, it missed measured formation enthalpies by 0.05 eV per atom and volumes by 1.5% on average. Its competing phases and elements may have used any of our builds. Put on one zero, their energies agreed within 0.13 meV per atom in nine of ten, but about one magnetic run in fifty ended in another state."}, "notes": ["A learned potential took the relaxation's first steps, and DFT finished it. No distortion of lower symmetry was looked for, except any that an order of spins or orbitals brings, so the crystal may be unstable against one.", "The hull is built from a list of measured and predicted phases of these elements, in the same method. Most of those were relaxed by a learned potential and then loosely by DFT, which in a few left the potential's cell as it was.", "In our tests the cohesive energies of 22 transition metals missed by 0.4 eV per atom on average, and a compound carries its elements' errors in proportion.", "The states at the Fermi level are averaged over about 0.1 eV.", "A label such as Pd1 counts that element's sites, in the structure's order.", "The formation energy is relative to ω-Zr (lower in r²SCAN than its usual form), fcc Pd (ferromagnetic in r²SCAN, unlike the real metal; the moments lower that metal by about 10 meV per Pd atom) and diamond Si.", "Our list of phases has no other structure of this formula, so none was compared."], "values": {"formation_energy_eV_per_atom": -0.723, "energy_above_hull_meV_per_atom": 89, "cohesive_energy_eV_per_atom": 5.16, "band_gap_eV": 0.0, "states_at_fermi_level_per_eV_per_atom": 0.32, "unenhanced_sommerfeld_coefficient_mJ_per_K2_per_mol_of_atoms": 0.76, "density_g_per_cm3": 10.02, "volume_Å3_per_atom": 16.0, "magnetic_order": "none", "dimensions_of_bonding": 3, "is_polar": false, "nearest_neighbours_Å": {"Pd–Si": 2.3, "Pd–Pd": 2.76, "Zr–Pd": 2.78}, "neighbours": {"Zr": "12 Pd at 2.78 to 2.92 Å [anticuboctahedron]", "Pd1": "2 Si at 2.69 Å, 8 Pd at 2.80 to 2.90 Å and 2 Zr at 2.92 Å", "Pd2": "8 Pd (6 at 2.82 and 2 at 2.88 Å) and 4 Zr (2 at 2.84 and 2 at 2.85 Å) [anticuboctahedron]", "Pd3": "1 Si at 2.30 Å, 7 Pd at 2.76 to 2.93 Å and 3 Zr (2 at 2.78 and 1 at 2.84 Å)", "Si": "8 Pd (4 at 2.30 and 4 at 2.69 Å) [distorted cube]"}, "lowest_mixture_of_other_formulas": [{"formula": "ZrPd5Si", "space_group": "P4/mmm", "share_of_atoms": 0.636, "formation_energy_eV_per_atom": -0.792, "structure_is_from": "Alexandria"}, {"formula": "ZrPd3", "space_group": "P6_3/mmc", "share_of_atoms": 0.364, "formation_energy_eV_per_atom": -0.847, "structure_is_from": "the Materials Project"}], "energy_above_that_mixture_meV_per_atom": 89}, "structure": {"cell": {"a": 4.587, "b": 5.684, "c": 13.503}, "sites": [["Zr", "4i", 0, 0, 0.1883], ["Pd", "4g", 0, 0.254, 0], ["Pd", "4j", 0.5, 0, 0.3132], ["Pd", "8l", 0, 0.2576, 0.3687], ["Si", "2c", 0.5, 0.5, 0]], "relaxed_in": "r²SCAN", "before_relaxation": {"source": "a calculated one from the Alexandria database", "space_group": "Immm", "cell": {"a": 4.624, "b": 5.735, "c": 13.629}, "sites": [["Zr", "4i", 0, 0, 0.1885], ["Pd", "4g", 0, 0.2539, 0], ["Pd", "4j", 0.5, 0, 0.3131], ["Pd", "8l", 0, 0.2577, 0.3688], ["Si", "2c", 0.5, 0.5, 0]]}}, "notes_on_the_results": {"notes": ["No lower state came from starting with parallel or opposed spins."]}, "run_times": {"relaxation_and_ground_state": ["The learned potential PET-MAD, first guess at the structure, which DFT may not use (11 atoms): 12 s on 4 vCPUs (AMD EPYC).", "r²SCAN single point, 9 runs (11 atoms): from 14 s (200 k-points, light settings) to 48 s (200 k-points, spin-polarised, light settings) on 4 vCPUs (Intel Xeon), summing to 3.9 min.", "r²SCAN single point, 4 runs (22 atoms, spin-polarised, light settings): from 19 s to 29 s (both of those: 120 k-points) on 16 vCPUs (Intel Xeon), summing to 96 s.", "r²SCAN relaxation (11 atoms, 240 k-points, 5 steps): 11 s on 16 vCPUs (AMD EPYC).", "r²SCAN single point with band energies (11 atoms, 240 k-points, bands at 220 k-points): 24 s on 16 vCPUs (Intel Xeon).", "Together these used 51 vCPU-minutes."]}}